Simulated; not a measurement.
{"formula": "Y6OsI10", "space_group": "P-1", "property": "Mössbauer parameters", "of": {"nucleus": "189Os"}, "method": {"name": "r²SCAN+rVV10", "program": "dft", "known_error": "These runs use's own PAW data, which differ from the ground state's."}, "notes": ["The parameters are for atoms at rest. Velocities are for the γ ray of 36.2 keV. The coupling is eQVzz, for the ground level's tabulated quadrupole moment Q of +860 mb (Stone, IAEA, INDC(NDS)-0833, 2021).", "The isomer shift is against a source of ¹⁸⁹Ir, from the density at the nucleus by a straight line that is fitted to the measured shifts of 5 sites. So few sites, none of them in an alloy, make the known error itself unsure, and three of them are complex ions, which we calculated in salts of our own choice. We haven't compared this nucleus's calculated couplings with measured ones.", "Spin–orbit coupling is left out, which can move the gradients at and beside Os and I. In our tests it moved some heavy elements' by next to nothing, and Bi's in Bi₂Se₃ by over half."], "caution": "The crystal's structure or ground state is in some doubt; see the notes after the results.", "structure": {"cell": {"a": 7.632, "b": 9.481, "c": 9.676, "alpha": 107.84, "beta": 97.28, "gamma": 105.02}, "sites": [["Y", "2i", 0.0283, 0.7259, 0.9195], ["Y", "2i", 0.1154, 0.0409, 0.7504], ["Y", "2i", 0.3637, 0.1328, 0.1723], ["Os", "1a", 0, 0, 0], ["I", "2i", 0.0882, 0.3719, 0.8185], ["I", "2i", 0.2034, 0.7301, 0.6438], ["I", "2i", 0.2723, 0.0919, 0.4676], ["I", "2i", 0.3593, 0.4622, 0.2773], ["I", "2i", 0.4479, 0.8105, 0.0917]], "relaxed_in": "r²SCAN+rVV10", "starting_structure": "a calculated one from the Materials Project"}, "values": {"sites": {"Os": {"isomer_shift_mm_per_s": -2.97, "quadrupole_coupling_mm_per_s": 73.28, "Vzz_1e21_V_per_m2": 103, "asymmetry": 0.03, "Vzz_axis": "towards a neighbouring Y"}}}, "ground_state": {"method": "r²SCAN+rVV10", "program": "dft", "energy_above_hull_meV_per_atom": 0, "magnetic_order": "none"}, "notes_on_the_results": {"notes": ["By Löwdin's projections in the DFT code, Os's d orbitals hold 7.13 electrons, and dxy + dx²−y² − (dxz + dyz)/2 − dz² is −0.03, with z along the axis of Vzz. These counts move charge from anions to cations, so they compare only between sites with like neighbours, and to about 0.03 electron. A positive imbalance makes Vzz more positive, but uneven p orbitals, which aren't counted, often outweigh it.", "The remaining notes are on the crystal's structure and ground state.", "In r²SCAN+rVV10, a gap as narrow as this crystal's is often half the real one, or less."]}, "run_times": {"this_property": ["r²SCAN+rVV10 single point with electric field gradients (17 atoms, 80 k-points): 91 s on 4 vCPUs (Intel Xeon).", "r²SCAN+rVV10 single point (17 atoms, 80 k-points): 38 s on 16 vCPUs (AMD EPYC).", "Together these used 16 vCPU-minutes."]}}